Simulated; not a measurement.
{"title": "Selective deposition: binding and first reactions of SiMe₃(NMe₂) [(dimethylamino)trimethylsilane] on bare NiSi(010), in the setting Pnma, whose b is the shortest axis", "notation": "A star marks what is bound to the surface. Me is methyl and NMe₂ is dimethylamido.", "series": [{"series": "Selective deposition: SiMe₃(NMe₂) [(dimethylamino)trimethylsilane] on each surface", "what_changes": "the surface"}, {"series": "Selective deposition: each inhibitor on bare NiSi(010), in the setting Pnma, whose b is the shortest axis", "what_changes": "the inhibitor"}], "method": {"slab": "The slab was cut from the bulk crystal, with 5 atomic layers. The lowest 2 are held at the bulk's places. For this record DFT relaxed all but the 32 held atoms of the slab's 80 (Ni₄₀Si₄₀), in a periodic cell of 10.18 by 11.09 Å at 90° (1.13 nm²) that is 27.5 Å high.", "dft": "Plane-wave PAW DFT, with a cutoff of 510 eV (around which the plane waves fade out), a 3×3 mesh of k-points shifted from Γ by 0.5 and 0.5 of a step, Gaussian smearing of 0.2 eV and a dipole correction. Each gas is one molecule in a box, at the same cutoff. Structures were converged on r²SCAN+rVV10's own forces, to 0.03 eV/Å unless a doubt says otherwise, by our optimiser, in which a learned potential only chooses the next point. Each energy is then a single point with a search for lower electronic states, magnetic ones included. The values in optB88-vdW, rev-vdW-DF2 and RPBE are such single points on r²SCAN+rVV10's structures, and not those methods' own minima or saddles. RPBE has no dispersion term, so can put a state that dispersion binds, as it does a large adsorbed molecule, far too high.", "search_for_poses": "Poses of the whole molecule were proposed by the learned potential PET-MAD-S 1.6.0 and another learned potential, from 240 starts and by brief heating. DFT relaxed 6 of the lowest. The bound state is the lowest that stayed whole, of those and of the reactions' own starts, and a lower one may exist.", "search_for_reactions": "The sorts of reaction were chosen by rule, from the molecule's groups and the face's sites. Each was searched with the potential PET-MAD (PET-MAD-S 1.6, learned from r²SCAN without spin), with D3(BJ) added, from many docked starts at a few sites of each kind and from the lowest poses, by climbing from half-made bonds and by driving them. DFT followed the likeliest paths of the likeliest sorts, going by their tops and by how firmly their products are held. A product is its own path's, and a lower one may lie at another site. A saddle has a negative curvature in DFT, and was followed down on both sides. No barrier was searched for between the gas, the bound state and a path's own start. A lower path, or another reaction altogether, may exist.", "warnings": "The optimiser's points go through the program's interface for dynamics, which can warn of a trajectory's energy whenever the search jumps to an unrelated structure. A real change of electronic state at a given structure shows against its single point, and is then listed as a doubt.", "states": "All of these are r²SCAN+rVV10's, unless a key names another method. An atom's number is its place in the cell, and a bonded neighbour is any atom within about 1.3 times the sum of the covalent radii, which at a saddle can be a mere contact. Energies count from the surface before the step, with any arriving gas far away. An imaginary wavenumber is from DFT's curvature along a direction that the optimiser's model gave, so its size is a lower limit. Where a molecule has no bound empty level, its LUMO is a state of its box. A d band's centre is taken from 10 eV below the Fermi level to 5 eV above. The dipole is the whole cell's, and is positive where its positive end is on top. Lists of vibrations hold the other atoms still, and so can give a smaller imaginary one. Positions are those of the molecule and the atoms that hold it, with the vacuum along +z."}, "known_errors": ["This method's transition states missed our check against measurements: r²SCAN+rVV10 put 18 of 19, mostly of small molecules on silicon and metals, lower against the gas than experiments do, and was off by 0.38 eV on average (76% of their mean size, or 3.7 decades in a rate at 250 °C), and rev-vdW-DF2 by 0.30 eV (59%). A second check judged r²SCAN+rVV10's mean errors by pass marks that we fixed beforehand. Its measurements are mostly of small molecules, and its desorptions mostly of weakly bound ones, near 200 K. The 55 free-energy barriers to desorption from metals were 22% off, mostly too high, which passes, but is no better than guessing one value for all (rev-vdW-DF2 was 30% off, mostly too low, and misses). Without Au and Ag r²SCAN+rVV10's error is 32%, which would miss. The 31 on bare oxides and graphite were 18% off, which passes (rev-vdW-DF2 was 29% off, and misses). The 20 prefactors of desorption were 1.5 decades off, mostly too high, which only just passes, but is no better than guessing one value for all. The 16 free-energy barriers to a first reaction on metals were 26% off, mostly too low, which misses (rev-vdW-DF2 was 26% off, mostly too low, and misses). The 14 free-energy barriers to a layer's decomposition on metals were 51% off, mostly too high, which misses, and is no better than guessing one value for all (rev-vdW-DF2 was 50% off, and misses). The worst was four times too high, in a perfect layer that left its fragments no free site, and 3 more layers gave no value. The 10 chances that a precursor reacts at a collision were 4.2 decades off, too high in 8, which misses, and is no better than guessing one value for all (rev-vdW-DF2 was 4.0 decades off, too high in 8, and misses). About half of those references are our estimates from the dose that saturates a face, whereas the calculation is for its best site. The 12 chances that H₂ or CH₄ reacts at a collision with a metal were 1.6 decades off, too high in 12, which passes (rev-vdW-DF2 was 1.0 decades off, too high in 10, and passes). The 43 full layers' densities were 27% off, which misses. On metals the outcome was right for 42 of 43 molecules that react on heating, and 18 of 27 that leave whole, which misses. Another 5 of its slowest cases hadn't ended. No rate was checked for a precursor of Mo, Ru or Hf, on a native oxide, or for any precursor on a layer.", "In r²SCAN+rVV10, 39 bound states moved by 0.02 eV on average (1% of the binding), and by 0.2 eV at most. The tops of 34 fastest reactions moved by 0.11 eV (11% of the barrier): four were lower by 0.1 to 0.5 eV, and three were higher, the worst by 0.8 and 1.2 eV. Once a slower reaction's top fell by 0.5 eV, which made it the fastest. Both searches share their potentials and their rules for sites, so they can miss the same path.", "Outside the rates, energies are electronic ones, extrapolated to no smearing, with no zero-point, thermal or entropy terms and no spin–orbit coupling. They hold for this slab and coverage, and the slab's size wasn't varied for this case.", "The face is one ideal slab, without steps, defects or impurities other than any that its description names, and it carries one such molecule in each cell.", "These are calculated steps on ideal slabs, and no forecast of whether or where a film grows, even where the methods agree. A rule that we built on such steps called 22 of 50 published cases of selective deposition rightly (44%), where always saying “no selectivity” gets 25.", "The NiSi(010) slab isn't in its lowest form. The values here count from the slab as it was prepared, unless they say otherwise. We didn't test whether a state has taken a lower form."], "binding": {"value": {"quantity": "adsorption energy, which is negative where it binds. With its sign turned it's the barrier to desorption, if none lies in the way of adsorption", "eV": {"r²SCAN+rVV10": -1.54, "optB88-vdW": -1.33, "rev-vdW-DF2": -1.28, "RPBE": 0.3}, "agreement": "The slab's 3 methods with dispersion agree on the sign, and span 0.26 eV, or 17% of r²SCAN+rVV10's value. RPBE, without dispersion, has the opposite sign to r²SCAN+rVV10."}, "relaxed_poses_above_the_lowest_in_r²SCAN+rVV10_eV": "0.00, 0.00, 0.11, 0.11, 0.36, 0.36. These are the relaxations' own energies, before any search for a lower magnetic state.", "held_by": "1 bond between its N and the face's Si", "shortest_distances_Å": {"its N to the face's Si": 2.02}, "its_most_stretched_bond": "Si–N, by 7%", "states": {"the surface alone": {"bonded_neighbours_Å": {"Ni71": "Si57 2.19, Si73 2.22, Si63 2.25, Si80 2.33", "Si73": "Ni71 2.22, Ni65 2.34, Ni53 2.36, Ni49 2.36, Si61 2.46"}, "bader_charges_e": {"Ni71": -0.53, "Si73": 0.28}, "work_function_eV": 4.78, "d_band_centres_from_the_fermi_level_eV": {"Ni71": -2.07}, "dipole_e_Å": 0.1}, "the free molecule": {"bonded_neighbours_Å": {"Si81": "N95 1.73, C82 1.87, C86 1.87, C90 1.88", "H89": "C86 1.09", "N95": "C94 1.45, C96 1.45, Si81 1.73"}, "bader_charges_e": {"Si81": 3.02, "H89": 0.0, "N95": -1.51}, "homo_lumo_gap_eV": {"r²SCAN+rVV10": 4.76}}, "the bound molecule": {"bonded_neighbours_Å": {"Ni71": "Si57 2.20, Si73 2.26, Si63 2.26, Si80 2.35", "Si73": "N95 2.02, Ni71 2.26, Ni65 2.38, Ni49 2.39, Ni53 2.42, Si61 2.51", "Si81": "C82 1.85, C86 1.85, C90 1.87, N95 1.86", "H89": "C86 1.10", "N95": "C96 1.49, C94 1.49, Si81 1.86, Si73 2.02"}, "bader_charges_e": {"Ni71": -0.48, "Si73": 0.67, "Si81": 2.97, "H89": 0.02, "N95": -1.58, "sum over the atoms from the gas": -0.09}, "work_function_eV": 3.26, "dipole_e_Å": 1.05}}, "vibrations": {"method": "r²SCAN+rVV10, harmonic, with imaginary wavenumbers written as negative", "moving_atoms": "C5H15NSi2", "zero_point_energy_less_the_reactants_eV": 0.05, "wavenumbers_per_cm": [3116, 3113, 3099, 3094, 3085, 3084, 3076, 3075, 3066, 3028, 3019, 2997, 2990, 2976, 2886, 1481, 1473, 1469, 1457, 1453, 1447, 1435, 1432, 1430, 1425, 1408, 1399, 1281, 1273, 1272, 1226, 1177, 1113, 1101, 1005, 879, 860, 846, 832, 769, 761, 698, 686, 671, 650, 570, 472, 363, 354, 346, 326, 308, 278, 269, 251, 241, 225, 217, 206, 190, 189, 167, 139, 106, 103, 92, 68, 61, 39]}, "positions_Å": "Ni49 0.00 1.67 11.35; Ni53 2.53 1.09 11.29; Si57 0.86 5.17 10.90; Si61 3.45 3.27 11.20; Si63 -1.59 3.31 11.17; Ni65 2.44 4.93 12.47; Ni71 -0.11 4.22 12.63; Si73 1.58 2.74 12.78; Si80 -0.84 6.45 12.55; Si81 0.97 3.36 15.88; C82 1.76 5.04 15.94; H83 1.91 5.48 14.95; H84 1.10 5.70 16.50; H85 2.72 5.02 16.46; C86 -0.81 3.37 15.37; H87 -1.41 3.72 16.22; H88 -1.19 2.39 15.08; H89 -1.04 4.07 14.55; C90 1.09 2.58 17.57; H91 0.49 1.67 17.66; H92 0.69 3.30 18.28; H93 2.11 2.35 17.89; C94 3.38 2.43 15.02; N95 1.93 2.26 14.71; C96 1.55 0.86 15.02; H97 3.71 3.43 14.74; H98 3.96 1.70 14.45; H99 3.56 2.27 16.09; H100 0.47 0.73 14.95; H101 1.88 0.59 16.03; H102 2.02 0.18 14.30"}, "reactions": [{"sort": "scission of one of its C–H bonds", "equation": "SiMe₃(NMe₂) → C₅H₁₄NSi* + H*, by C–H scission", "reacting_bonds": {"where_the_path's_search_began": "at a C bonded to three H and one Si, with the molecule's H brought to a Si atom bonded to four Ni and one Si, and its C to a Ni atom bonded to three Ni and four Si", "bonds_to_break": ["C82–H83"], "pairs_that_the_search_drew_together": ["H83–Si73", "C82–Ni71"]}, "outcome": "One saddle was found on the path. DFT relaxed another start to a lower form of the product than the path's end, and that gives the reaction energy. No way to it was joined.", "values": [{"quantity": "barrier, from the bound molecule to the highest saddle", "eV": {"r²SCAN+rVV10": 1.02, "optB88-vdW": 1.17, "rev-vdW-DF2": 1.06, "RPBE": 1.21}, "agreement": "The slab's 3 methods with dispersion span 0.15 eV, or 15% of r²SCAN+rVV10's value."}, {"quantity": "energy of the highest saddle, from the reactants apart", "eV": {"r²SCAN+rVV10": -0.52, "optB88-vdW": -0.16, "rev-vdW-DF2": -0.23, "RPBE": 1.51}, "agreement": "The slab's 3 methods with dispersion agree on the sign, and span 0.36 eV, or 69% of r²SCAN+rVV10's value. RPBE, without dispersion, has the opposite sign to r²SCAN+rVV10."}, {"quantity": "reaction energy with all the products on the surface, from the reactants apart", "eV": {"r²SCAN+rVV10": -2.61, "optB88-vdW": -2.16, "rev-vdW-DF2": -2.12, "RPBE": -0.37}, "agreement": "The slab's 3 methods with dispersion agree on the sign, and span 0.49 eV, or 19% of r²SCAN+rVV10's value. RPBE, without dispersion, has the same sign as r²SCAN+rVV10."}], "states": [{"state": "the path's start", "is": "a minimum", "energy_eV": -1.54, "lengths_Å": {"C82–H83": 1.09, "H83–Si73": 3.51, "C82–Ni71": 3.9}, "bonded_neighbours_Å": {"Ni71": "Si57 2.20, Si73 2.26, Si63 2.26, Si80 2.35", "Si73": "N95 2.02, Ni71 2.26, Ni65 2.38, Ni49 2.39, Ni53 2.42, Si61 2.50", "C82": "H85 1.09, H83 1.09, H84 1.09, Si81 1.85", "H83": "C82 1.09"}, "bader_charges_e": {"Ni71": -0.48, "Si73": 0.67, "C82": -0.81, "H83": 0.05, "sum over the atoms from the gas": -0.09}, "work_function_eV": 3.26, "dipole_e_Å": 1.05, "other_bonds_since_the_reactants": "Si73–N95 formed"}, {"state": "the saddle", "is": "a saddle", "energy_eV": -0.52, "lengths_Å": {"C82–H83": 1.59, "H83–Si73": 2.64, "C82–Ni71": 2.11}, "imaginary_wavenumber_per_cm": 933, "bonded_neighbours_Å": {"Ni71": "H83 1.54, C82 2.11, Si57 2.28, Si80 2.33, Si73 2.35, Si63 2.36", "Si73": "N95 2.00, Ni49 2.35, Ni71 2.35, Ni53 2.45, Ni65 2.45, Si61 2.53", "C82": "H84 1.09, H85 1.09, Si81 1.83, Ni71 2.11", "H83": "Ni71 1.54"}, "bader_charges_e": {"Ni71": -0.24, "Si73": 0.71, "C82": -1.03, "H83": -0.03, "sum over the atoms from the gas": -0.35}, "work_function_eV": 3.38, "dipole_e_Å": 0.97, "other_bonds_since_the_reactants": "Si73–N95 formed"}, {"state": "the path's end", "is": "a minimum", "energy_eV": -0.85, "lengths_Å": {"C82–H83": 2.4, "H83–Si73": 2.7, "C82–Ni71": 2.01}, "bonded_neighbours_Å": {"Ni71": "H83 1.63, C82 2.01, Si57 2.31, Si80 2.32, Si73 2.34, Si63 2.39", "Si73": "N95 1.98, Ni71 2.34, Ni49 2.36, Ni65 2.47, Ni53 2.49, Si61 2.56", "C82": "H85 1.09, H84 1.10, Si81 1.81, Ni71 2.01", "H83": "Ni65 1.60, Ni71 1.63"}, "bader_charges_e": {"Ni71": -0.14, "Si73": 0.75, "C82": -1.09, "H83": -0.2, "sum over the atoms from the gas": -0.64}, "work_function_eV": 3.6, "dipole_e_Å": 0.84, "other_bonds_since_the_reactants": "Ni65–H83, Ni71–H83 and Si73–N95 formed"}, {"state": "the products together on the surface", "bonded_neighbours_Å": {"Ni71": "Si57 2.18, Si63 2.24, Si73 2.26, Si80 2.35", "Si73": "N95 2.02, Ni71 2.26, Ni53 2.36, Ni65 2.39, Ni49 2.39, Si61 2.49", "C82": "H84 1.10, H85 1.10, Si81 1.85, Si77 1.90", "H83": "Si75 1.51"}, "bader_charges_e": {"Ni71": -0.52, "Si73": 0.68, "C82": -1.49, "H83": -0.7}, "work_function_eV": 3.29, "dipole_e_Å": 1.03}], "vibrations_at_its_top": {"method": "r²SCAN+rVV10, harmonic, with imaginary wavenumbers written as negative", "moving_atoms": "C5H15NNiSi2", "zero_point_energy_less_the_reactants_eV": -0.09, "wavenumbers_per_cm": [3110, 3109, 3103, 3092, 3088, 3087, 3082, 3081, 3071, 3027, 3018, 3010, 3000, 2989, 1688, 1490, 1478, 1471, 1461, 1453, 1450, 1442, 1432, 1425, 1418, 1375, 1275, 1266, 1228, 1181, 1113, 1108, 1011, 1008, 898, 882, 853, 810, 784, 748, 742, 684, 663, 624, 567, 503, 476, 441, 360, 353, 327, 320, 298, 295, 266, 262, 240, 232, 224, 212, 210, 191, 177, 172, 150, 136, 131, 104, 80, 67, 53, -935]}, "positions_Å": {"the saddle": "Ni49 10.19 1.60 11.27; Ni53 12.70 1.09 11.28; Si57 10.99 5.15 10.94; Si61 13.58 3.28 11.23; Si63 8.86 3.44 11.33; Ni65 12.60 4.97 12.52; Ni71 10.15 4.54 12.97; Si73 11.63 2.73 12.74; Si80 9.23 6.64 12.51; Si81 10.50 3.07 15.67; C82 10.31 4.78 15.06; H83 11.29 5.10 13.84; H84 9.30 5.17 15.21; H85 11.00 5.48 15.55; C86 8.95 2.07 15.50; H87 8.16 2.59 16.05; H88 9.04 1.06 15.90; H89 8.62 2.00 14.46; C90 11.08 3.01 17.45; H91 11.37 2.02 17.81; H92 10.25 3.34 18.07; H93 11.91 3.69 17.64; C94 13.19 2.77 15.13; N95 11.86 2.26 14.67; C96 11.80 0.80 14.97; H97 13.22 3.86 15.06; H98 13.98 2.36 14.49; H99 13.37 2.45 16.17; H100 10.93 0.36 14.50; H101 11.74 0.65 16.05; H102 12.70 0.31 14.59", "the products together on the surface": "Ni49 10.19 1.67 11.31; Ni53 12.75 1.09 11.31; Si57 11.05 5.18 10.86; Si61 13.68 3.28 11.20; Si63 8.54 3.27 11.19; Ni65 12.65 4.94 12.42; Ni71 10.08 4.18 12.54; Si73 11.81 2.72 12.73; Si75 6.71 2.73 12.73; Si77 14.30 0.08 12.78; Si80 9.36 6.41 12.51; Si81 13.71 1.99 15.42; C82 14.59 0.58 14.59; H83 17.29 2.17 14.07; H84 14.38 -0.32 15.18; H85 15.67 0.78 14.71; C86 13.46 1.50 17.21; H87 12.88 2.21 17.79; H88 13.03 0.51 17.33; H89 14.46 1.47 17.65; C90 14.60 3.62 15.43; H91 14.45 4.23 14.53; H92 14.25 4.25 16.26; H93 15.67 3.46 15.56; C94 11.38 3.41 15.41; N95 12.02 2.27 14.69; C96 11.20 1.05 14.98; H97 11.34 3.21 16.48; H98 11.92 4.33 15.21; H99 10.35 3.54 15.04; H100 11.62 0.19 14.46; H101 11.17 0.86 16.05; H102 10.18 1.21 14.62"}}, {"sort": "scission of its Si–NMe₂ bond", "equation": "SiMe₃(NMe₂) → SiMe₃* + NMe₂*", "reacting_bonds": {"where_the_path's_search_began": "with the molecule's Si brought to a Ni atom bonded to three Ni and five Si, and its N to a Si atom bonded to four Ni and one Si", "bonds_to_break": ["Si81–N95"], "pairs_that_the_search_drew_together": ["Si81–Ni72", "N95–Si79"]}, "outcome": "One saddle was found on the path.", "values": [{"quantity": "barrier, from the bound molecule to the highest saddle", "eV": {"r²SCAN+rVV10": 0.99, "optB88-vdW": 1.03, "rev-vdW-DF2": 0.94, "RPBE": 1.08}, "agreement": "The slab's 3 methods with dispersion span 0.09 eV, or 9% of r²SCAN+rVV10's value."}, {"quantity": "energy of the highest saddle, from the reactants apart", "eV": {"r²SCAN+rVV10": -0.56, "optB88-vdW": -0.31, "rev-vdW-DF2": -0.34, "RPBE": 1.38}, "agreement": "The slab's 3 methods with dispersion agree on the sign, and span 0.25 eV, or 45% of r²SCAN+rVV10's value. RPBE, without dispersion, has the opposite sign to r²SCAN+rVV10."}, {"quantity": "reaction energy with all the products on the surface, from the reactants apart", "eV": {"r²SCAN+rVV10": -1.54, "optB88-vdW": -1.17, "rev-vdW-DF2": -1.22, "RPBE": 0.53}, "agreement": "The slab's 3 methods with dispersion agree on the sign, and span 0.37 eV, or 24% of r²SCAN+rVV10's value. RPBE, without dispersion, has the opposite sign to r²SCAN+rVV10."}], "states": [{"state": "the saddle", "is": "a saddle", "energy_eV": -0.56, "lengths_Å": {"Si81–N95": 2.23, "Si81–Ni72": 2.83, "N95–Si79": 1.84}, "imaginary_wavenumber_per_cm": 133, "bonded_neighbours_Å": {"Ni72": "Si64 2.29, Si74 2.33, Si79 2.38, Si58 2.44, Si80 2.57, Si81 2.83", "Si79": "N95 1.84, Ni68 2.29, Ni72 2.38, Ni55 2.39, Ni49 2.41, Si58 2.45", "Si81": "C82 1.89, C90 1.90, C86 1.91, N95 2.23, Ni68 2.78, Ni72 2.83", "N95": "C96 1.47, C94 1.47, Si79 1.84, Si81 2.23"}, "bader_charges_e": {"Ni72": -0.33, "Si79": 0.89, "Si81": 2.47, "N95": -1.52, "sum over the atoms from the gas": -0.45}, "work_function_eV": 3.81, "dipole_e_Å": 0.71, "other_bonds_since_the_reactants": "Ni68–Si81 formed"}, {"state": "the path's end", "is": "a minimum", "energy_eV": -1.54, "lengths_Å": {"Si81–N95": 3.55, "Si81–Ni72": 2.45, "N95–Si79": 1.75}, "bonded_neighbours_Å": {"Ni72": "Si64 2.30, Si74 2.33, Si81 2.45, Si80 2.46, Si58 2.48, Si79 2.51", "Si79": "N95 1.75, Ni68 2.33, Ni55 2.39, Ni49 2.45, Ni72 2.51, Si58 2.47", "Si81": "C90 1.89, C86 1.89, C82 1.94, Ni68 2.45, Ni72 2.45", "N95": "C96 1.44, C94 1.45, Si79 1.75"}, "bader_charges_e": {"Ni72": -0.32, "Si79": 0.98, "Si81": 2.19, "N95": -1.5, "sum over the atoms from the gas": -0.66}, "work_function_eV": 3.88, "dipole_e_Å": 0.66, "other_bonds_since_the_reactants": "Ni68–Si81 and Ni68–C82 formed"}]}], "rates": {"about": "Rates are by transition-state theory, from each named method's energies on r²SCAN+rVV10's structures, with a value for each temperature. The spread is the range of the methods' logarithms. rev-vdW-DF2 and optB88-vdW are close kin, so their agreement shows little. Gases are ideal, with their translation, rigid rotation, symmetry number and spin. Calculated vibrations are r²SCAN+rVV10's harmonic ones, of the whole molecule and of the surface's light atoms that it engages. A small imaginary one counts as real, and any under 50 cm⁻¹ is raised to that. Every site is taken to cover 0.2 nm², to match the calculated one, to ignore its neighbours and to trap each molecule that strikes it while it's empty. Desorption follows from that by detailed balance. “At once” marks a constant over kT/h, about 10¹³ s⁻¹, where this theory fails and no spread is given. A reaction's rate is how fast an unreacted site is converted for good, if that were its only reaction. A product can fall back until its by-product leaves, or until a further step uses it up, which is assumed to take a second. Only the time that a site spends unreacted is counted, so a rate can exceed that step's. An H atom that splits off an arriving molecule on a metal is assumed not to return. The rate includes the wait for a molecule, so it can't exceed the collisions, and methods that all reach that limit may still differ on the barrier. Tunnelling, other conformers and a weakly bound molecule's free gliding are left out, so the spread isn't the whole error. These are single steps on an ideal face, and not rates of growth.", "celsius": [150, 250, 350, 450], "gas_pressure_Pa": 10, "log10_collisions_with_a_site_per_second": [4.4, 4.3, 4.3, 4.3], "the_whole_molecule": {"vibrations": "calculated", "entropy_of_adsorption_J_per_mol_K_at_250_C_and_1_bar": -211, "desorption": {"log10_prefactor_per_second_at_250_C": 19.2, "arrhenius_activation_energy_eV_at_250_C": {"r²SCAN+rVV10": 1.45, "rev-vdW-DF2": 1.19, "optB88-vdW": 1.24}, "log10_rate_constant_per_second": {"r²SCAN+rVV10": [1.9, 5.2, 7.4, 9.0], "rev-vdW-DF2": [5.0, 7.7, 9.5, 10.8], "optB88-vdW": [4.4, 7.2, 9.1, 10.5], "spread": [3.1, 2.5, 2.1, 1.8]}}, "log10_share_of_sites_taken_if_it_did_not_react": {"r²SCAN+rVV10": [0.0, -0.9, -3.1, -4.7], "rev-vdW-DF2": [-0.7, -3.4, -5.2, -6.6], "optB88-vdW": [-0.3, -2.9, -4.9, -6.2], "spread": [0.7, 2.5, 2.1, 1.9]}}, "reactions": [{"equation": "SiMe₃(NMe₂) → C₅H₁₄NSi* + H*, by C–H scission", "vibrations": "calculated", "over_its_transition_state_from_the_bound_molecule": {"log10_prefactor_per_second_at_250_C": 12.3, "arrhenius_activation_energy_eV_at_250_C": {"r²SCAN+rVV10": 0.91, "rev-vdW-DF2": 0.94, "optB88-vdW": 1.05}, "log10_rate_constant_per_second": {"r²SCAN+rVV10": [1.5, 3.6, 5.0, 6.0], "rev-vdW-DF2": [1.1, 3.3, 4.7, 5.8], "optB88-vdW": [-0.3, 2.1, 3.8, 5.0], "spread": [1.8, 1.5, 1.2, 1.0]}}, "log10_reverse_rate_constant_per_second": {"r²SCAN+rVV10": [-10.4, -5.8, -2.6, -0.3], "rev-vdW-DF2": [-8.2, -4.0, -1.1, 1.0], "optB88-vdW": [-9.5, -5.0, -1.9, 0.3], "spread": [2.2, 1.8, 1.5, 1.3]}, "log10_chance_that_a_colliding_molecule_reacts_before_it_leaves": {"r²SCAN+rVV10": [-0.5, -1.6, -2.4, -3.0], "rev-vdW-DF2": [-3.9, -4.5, -4.8, -5.1], "optB88-vdW": [-4.7, -5.1, -5.4, -5.5], "spread": [4.2, 3.5, 3.0, 2.5]}, "log10_rate_per_site_per_second_if_it_were_the_only_reaction": {"r²SCAN+rVV10": [1.5, 2.6, 1.8, 1.3], "rev-vdW-DF2": [0.4, -0.1, -0.5, -0.8], "optB88-vdW": [-0.6, -0.8, -1.1, -1.3], "spread": [2.1, 3.4, 2.9, 2.6]}}, {"equation": "SiMe₃(NMe₂) → SiMe₃* + NMe₂*", "note": "By r²SCAN+rVV10 at 250 °C its product mostly falls back, so its rate rests on the assumed further step, and would be higher if that is quicker, as when its parts move apart on the metal or one of them desorbs.", "vibrations": "calculated", "over_its_transition_state_from_the_bound_molecule": {"log10_prefactor_per_second_at_250_C": 11.8, "log10_rate_constant_per_second": {"r²SCAN+rVV10": [0.3, 2.5, 4.0, 5.0], "rev-vdW-DF2": [0.8, 2.9, 4.3, 5.4], "optB88-vdW": [-0.2, 2.1, 3.7, 4.8], "spread": [1.0, 0.8, 0.6, 0.6]}}, "log10_rate_per_site_per_second_if_it_were_the_only_reaction": {"r²SCAN+rVV10": [-0.1, -0.8, -3.0, -4.7], "rev-vdW-DF2": [-1.2, -3.8, -5.6, -6.9], "optB88-vdW": [-2.0, -4.3, -6.0, -7.3], "spread": [1.9, 3.5, 3.0, 2.6]}}]}, "notes_on_the_results": {"doubts": ["This five-layer slab takes a (1×2) distortion of up to 0.5 Å, which is calculated and not a measured one, and an adsorbate can change it."]}, "run_times": ["placing of the adsorbate's starts, by geometry alone: 4 s on 4 vCPUs (Intel Xeon).", "relaxations with a learned potential, and not DFT, 2 runs (102 atoms): 3 to 63 s each on one shared H100.", "anneals by molecular dynamics, and relaxations with a learned potential, and not DFT, 3 runs (102 atoms): 34 to 66 s each on one shared H100.", "search for poses with the learned potential PET-MAD-S 1.6.0 and D3 (102 atoms): 1,140 s on 16 vCPUs (AMD EPYC).", "r²SCAN+rVV10 relaxation, with the learned potential PET-MAD choosing the steps, 10 runs (80 to 102 atoms): 109 to 354 s each on 16 vCPUs (AMD EPYC, Intel Xeon).", "r²SCAN+rVV10 single point, with a search for lower electronic states, 11 runs (80 to 102 atoms): 443 to 1,453 s each on 16 vCPUs (AMD EPYC, Intel Xeon).", "r²SCAN+rVV10 relaxation of a molecule in the DFT code, with the learned potential PET-MAD choosing the steps (22 atoms): 38 s on 8 vCPUs (AMD EPYC).", "r²SCAN+rVV10 single point of a molecule in the DFT code, with a search for lower electronic states (22 atoms): 36 s on 8 vCPUs (AMD EPYC).", "search for the step's paths with the learned potential PET-MAD and D3(BJ), 2 runs (102 atoms): 2,780 to 3,098 s each on 16 vCPUs (AMD EPYC, Intel Xeon).", "r²SCAN+rVV10 search for saddles and their ends in the DFT code, with the learned potential PET-MAD choosing the steps, 2 runs (102 atoms): 2,876 to 16,935 s each on 32 vCPUs (Intel Xeon).", "rev-vdW-DF2 single point of a molecule in the DFT code, with a search for lower electronic states (22 atoms): 27 s on 8 vCPUs (AMD EPYC).", "optB88-vdW single point of a molecule in the DFT code, with a search for lower electronic states (22 atoms): 24 s on 8 vCPUs (AMD EPYC).", "RPBE single point of a molecule in the DFT code, with a search for lower electronic states (22 atoms): 15 s on 8 vCPUs (AMD EPYC).", "rev-vdW-DF2 single point, with a search for lower electronic states, 4 runs (80 to 102 atoms): 241 to 759 s each on 16 vCPUs (AMD EPYC, Intel Xeon).", "optB88-vdW single point, with a search for lower electronic states, 4 runs (80 to 102 atoms): 300 to 844 s each on 16 vCPUs (AMD EPYC, Intel Xeon).", "RPBE single point, with a search for lower electronic states, 4 runs (80 to 102 atoms): 217 to 971 s each on 16 vCPUs (AMD EPYC, Intel Xeon).", "rev-vdW-DF2 single points on 3 structures in the DFT code, with a search for lower electronic states, 2 runs (102 atoms): 2,171 to 2,512 s each on 16 vCPUs (Intel Xeon).", "optB88-vdW single points on 3 structures in the DFT code, with a search for lower electronic states, 2 runs (102 atoms): 863 to 950 s each on 16 vCPUs (AMD EPYC).", "RPBE single points on 3 structures in the DFT code, with a search for lower electronic states, 2 runs (102 atoms): 678 to 722 s each on 16 vCPUs (AMD EPYC).", "r²SCAN+rVV10 force constants by finite differences in the DFT code, 14 runs (80 to 102 atoms): 234 to 9,021 s each on 16 vCPUs (AMD EPYC, Intel Xeon).", "r²SCAN+rVV10 force constants by finite differences in the DFT code (22 atoms): 1,002 s on 8 vCPUs (AMD EPYC)."]}